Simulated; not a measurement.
{"formula": "Ca3Au2Ge3", "space_group": "Cmcm", "property": "orbital make-up of the electronic states", "method": {"name": "r²SCAN, with Löwdin's projections of the states", "program": "our DFT code", "known_error": "In our tests on 61 crystals, our DFT code and VASP agreed within 0.05 eV on a centre and 1 point on a share nine times in ten, but another choice of orbitals often changes a share by 10 to 60% of itself, and typically moves a centre by 0.1 eV, or by 0.3 for an early metal's d and 0.7 for a metal's p."}, "notes": ["Our DFT code projects the states on free atoms' orbitals, made orthogonal by Löwdin's method, and our own script averages over energy, so counts and shares are approximate.", "A shell's centre is the mean energy of the middle 80% of its filled states, over all its element's atoms, and its marks are the means around their 10% and 90% points. Its count includes its share of the bonds, so a formally empty shell has one too.", "Energies are from the Fermi level, and states are counted down to −12 eV, or −17 for Ge 4s and Ge 4p. A shell may have gaps between its marks, so its centre is a mean and needn't be a level. Weight in a distant band can pull a mark far out, and the centre too.", "Densities of states are of both spins, and are converged to about 5%, except beside narrow peaks and in dips. Those at the Fermi level are averaged over about 0.1 eV, so beside a steep edge they take in its tail.", "The rest of the states lies in shells that aren't named, such as most elements' outer s, or in no orbital, as between the atoms. Most metals' empty p shells aren't projected on, so their neighbours' counts and shares take in part of that weight.", "The empty d shell of Ca is projected on for the shares, and not for the counts.", "The d shell of Ca is wide enough to take in part of the neighbours' states, so its weight at the Fermi level can be too high.", "These states are calculated without spin–orbit coupling, which would split Au 5d."], "structure": {"cell": {"a": 4.447, "b": 10.701, "c": 14.859}, "sites": [["Ca", "4c", 0, 0.1225, 0.25], ["Ca", "8f", 0, 0.3978, 0.1097], ["Au", "8f", 0, 0.3107, 0.6041], ["Ge", "4c", 0, 0.8297, 0.25], ["Ge", "8f", 0, 0.1061, 0.0357]], "relaxed_in": "r²SCAN", "starting_structure": "a calculated one from the Alexandria database"}, "values": {"filled_shells": {"Au 5d": {"electrons_per_atom": 9.7, "centre_eV": -4.99, "lower_mark_eV": -5.8, "upper_mark_eV": -3.8}, "Ge 4s": {"electrons_per_atom": 1.6, "centre_eV": -8.39, "lower_mark_eV": -10.5, "upper_mark_eV": -3.1}, "Ge 4p": {"electrons_per_atom": 3.6, "centre_eV": -2.44, "lower_mark_eV": -5.9, "upper_mark_eV": -0.5}}, "states_at_the_fermi_level_per_eV_per_atom": 0.34, "mean_states_per_eV_per_atom_in_ranges_from_the_fermi_level": {"−1.5 to 0 eV": 0.52, "−0.3 to 0 eV": 0.35, "0 to 0.3 eV": 0.31, "0 to 1.5 eV": 0.25}, "shares_at_the_fermi_level_percent": {"Ge 4p": 53, "Ca 3d": 28, "Au 5d": 8, "Ge 4s": 2, "the rest": 10}, "states_at_the_fermi_level_per_eV_per_atom_of_its_element": {"Ca 3d": 0.25, "Au 5d": 0.1, "Ge 4s": 0.015, "Ge 4p": 0.48}}, "ground_state": {"method": "r²SCAN", "program": "our DFT code", "energy_above_hull_meV_per_atom": 30, "magnetic_order": "none"}, "notes_on_the_results": {"notes": ["Within 1.5 eV of the Fermi level the density of states, per eV and atom and averaged over about 0.1 eV, is highest (0.70) at −0.70 eV. It stays above half of that from −2.12 to −0.12 eV, which reaches beyond those 1.5 eV. Within 1.5 eV of the Fermi level it is lowest (0.12) at +1.00 eV."]}, "run_times": {"this_property": ["Our DFT code, r²SCAN single point with density of states, 2 runs (16 atoms, 243 k-points, 1,280-point k-mesh for the density of states): 58 to 59 s each on 16 vCPUs (AMD EPYC).", "Of these, the runs added for the analysis of the shells (methods run: r²SCAN) used 16 vCPU-minutes.", "Of these, the runs added for the analysis of the Fermi level (methods run: r²SCAN) used 15 vCPU-minutes.", "A calculation may also rest on runs that weren't added for it."]}}